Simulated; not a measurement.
{"formula": "MgZn3S4", "space_group": "I-42m", "property": "self-trapping of a carrier as a small polaron", "of": {"carrier": "hole"}, "method": {"name": "r²SCAN supercell at one k-point, searched from several distortions in PBEsol, with the carrier's self-interaction avoided by taking its energy from an orbital of the distorted, neutral cell and its forces from a run with a twentieth of it, and corrected for the cell's size", "program": "VASP 6.6.1, with our DFT code for the permittivities, and pydefect 0.10.1 for the correction", "known_error": "In 34 cases in oxides and halides, of which only three were free holes, it agreed with measurement on whether a carrier traps itself."}, "notes": ["A starting distortion around a single atom was calculated for S and Zn, and for no other element. The valence-band top is mixed with Zn's 3d levels, which r²SCAN puts too high. That favours a free hole, so a hole that would trap itself may have been missed.", "The remaining notes are on the crystal's structure and ground state.", "The gap in r²SCAN is typically 20 to 30% too narrow, by our tests."], "values": {"trapping_energy_eV": 0.0}, "structure": {"cell": {"a": 5.459, "c": 10.907}, "sites": [["Mg", "2a", 0, 0, 0], ["Zn", "2b", 0, 0, 0.5], ["Zn", "4d", 0, 0.5, 0.25], ["S", "8i", 0.2423, 0.2423, 0.3718]], "relaxed_in": "r²SCAN", "starting_structure": "a calculated one from the Alexandria database"}, "ground_state": {"method": "r²SCAN", "program": "our DFT code", "energy_above_hull_meV_per_atom": 17, "magnetic_order": "none"}, "notes_on_the_results": {"notes": ["The supercell has 48 atoms, and its images lie 10.2 Å apart. In that cell, at one mean-value k-point, away from Γ, VASP relaxed five starting distortions with PBEsol, and then with r²SCAN the two lowest that stayed localised and the likeliest that didn't. In r²SCAN, at that k-point, the undistorted cell's highest filled orbital is 77% on S and 21% on Zn, counting only what lies within spheres about the atoms.", "No self-trapped hole was found. Held on a pair of S that were 3.74 Å apart, it costs 0.40 eV more than a free hole at the valence-band top, and is on the verge of spreading out. So the trapping energy is given as 0. A large polaron, wider than the cell, isn't ruled out."]}, "run_times": {"this_property": ["Our DFT code, r²SCAN single point (8 atoms, 75 k-points): 7 s on 4 vCPUs (AMD EPYC).", "Our DFT code, r²SCAN DFPT Γ-point phonons, permittivity and Born charges with their ground state (8 atoms, 5×5×5 k-mesh, further k-points of its own for the field's response): 21 s on 16 vCPUs (AMD EPYC).", "pydefect, finite-size charge corrections, 5 runs: 2 to 3 s each on 4 vCPUs (Intel Xeon), summing to 13 s."]}}